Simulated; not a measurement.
{"formula": "ScAl2", "space_group": "Fd-3m", "property": "relaxed structure and ground state", "method": {"name": "r²SCANh", "program": "dft", "in_general": "The crystal is relaxed with density functional theory in a plane-wave PAW code, using r²SCANh, a hybrid of r²SCAN with a tenth of exact exchange, with spin. DFT starts from a learned potential's guess (PET-MAD or PET-OMat) where that lies near the starting structure, and from the starting structure too where the guess goes far. A few collinear magnetic orders are tried wherever a moment survives, and the relaxation keeps the starting symmetry unless such an order lowers it. All this is at 0 K, for perfectly ordered crystals, without zero-point energy, spin–orbit coupling, a Hubbard U or long-range dispersion forces. Here r²SCAN relaxes each crystal first and searches its magnetic orders. r²SCANh then relaxes it again on a coarser k-mesh, and its energy is corrected to the usual mesh by the change that r²SCAN shows between the two. That leaves an error of about 2 meV per atom in an insulator, and up to 20 in a metal. Where both functionals give a crystal no moments and a gap of over 0.15 eV, and r²SCAN shows that the coarser mesh displaces its structure, that is corrected in the same way."}, "notes": ["r²SCANh began from r²SCAN's result, and ran on a coarser k-mesh. Its energy is corrected to the usual mesh by the change that r²SCAN shows between the two, which in a metal leaves it uncertain by 5 to 20 meV per atom."], "values": {"volume_Å3_per_atom": 17.91, "density_g_per_cm3": 3.06, "formation_energy_eV_per_atom": -0.537, "band_gap_eV": 0.0, "magnetic_order": "none"}, "structure": {"origin_choice": 2, "cell": {"a": 7.547}, "sites": [["Sc", "8a", 0.125, 0.125, 0.125], ["Al", "16d", 0.5, 0.5, 0.5]], "relaxed_in": "r²SCANh", "starting_structure": "a calculated one from the Materials Project", "before_relaxation": {"space_group": "Fd-3m", "origin_choice": 2, "cell": {"a": 7.555}, "sites": [["Sc", "8a", 0.125, 0.125, 0.125], ["Al", "16d", 0.5, 0.5, 0.5]]}}, "notes_on_the_results": {"notes": ["Relaxed ScAl₂: space group Fd-3m, 6 atoms in the primitive cell, 17.91 Å³ per atom, 3.06 g/cm³", "Neighbours: Sc has 12 Al at 3.13 Å and 4 Sc at 3.27 Å. Al has 6 Al at 2.67 Å and 6 Sc at 3.13 Å [icosahedron].", "Formation energy: −0.537 eV per atom, from hcp Sc (space group P6_3/mmc, ferromagnetic in the lowest state that our search found in r²SCANh, unlike the real metal; the moments lower it by about 75 meV per atom) and fcc Al (space group Fm-3m).", "Magnetism: no moments. No lower state with moments came from a search in r²SCAN.", "r²SCAN had relaxed the crystal to 17.98 Å³ per atom.", "Band gap (r²SCANh): none, so it is a metal."]}, "run_times": {"this_calculation": ["r²SCAN single point, 13 runs: from 4 s (6 atoms, 5×5×5 k-mesh) to 12 s (12 atoms, 256 k-points, spin-polarised, light settings) on 4 vCPUs, summing to 90 s.", "r²SCAN single point (12 atoms, 216 k-points, spin-polarised, light settings): 6 s on 16 vCPUs (AMD EPYC).", "r²SCAN relaxation (6 atoms, 7×7×7 k-mesh, 5 steps): 6 s on 4 vCPUs (AMD EPYC).", "r²SCANh relaxation (6 atoms, 5×5×5 k-mesh, 3 steps): 27 s on 16 vCPUs (AMD EPYC).", "Together these used 15 vCPU-minutes."]}}